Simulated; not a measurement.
{"formula": "Pd6PtZn", "space_group": "Fm-3m", "property": "electric field gradients and quadrupole couplings", "method": {"name": "r²SCAN", "program": "our DFT code", "known_error": "In our tests on 74 crystals, 83 quadrupole couplings of various elements lay typically 10% from the measured ones, and within 25% four times in five, though small ones can be far off."}, "notes": ["The gradients are for atoms at rest. Vzz is the tensor's principal value of largest size. A coupling is the size of eQVzz/h, for the isotope's tabulated quadrupole moment Q (Stone, IAEA, INDC(NDS)-0833, 2021).", "Spin–orbit coupling is left out, which can move the gradients at and beside Pt. In our tests it moved some heavy elements' by next to nothing, and Bi's in Bi₂Se₃ by over half.", "The gradient at Pd is what is left of large parts that cancel. In our repeats of gradients over 0.3 × 10²¹ V/m² that passed our other checks, our DFT code's and VASP's sizes differed by over a quarter at 3 of 36 sites of Pd and 12 of 55 of Pt."], "caution": "Some of these results are doubtful; see the notes after them.", "structure": {"cell": {"a": 7.779}, "sites": [["Pd", "24d", 0, 0.25, 0.25], ["Pt", "4a", 0, 0, 0], ["Zn", "4b", 0.5, 0.5, 0.5]], "relaxed_in": "r²SCAN", "starting_structure": "a guess, made by putting other elements into another crystal's structure, and relaxing or resizing it with learned potentials"}, "values": {"sites": {"Pd": {"Vzz_1e21_V_per_m2": -0.97, "asymmetry": 0.89, "Vzz_axis": "along ⟨100⟩", "isotope": "105Pd", "quadrupole_coupling_size_MHz": 15.5, "highest_NQR_line_MHz": 4.19}, "Pt": {"Vzz_1e21_V_per_m2": 0.0}, "Zn": {"Vzz_1e21_V_per_m2": 0.0}}}, "ground_state": {"method": "r²SCAN", "program": "our DFT code", "energy_above_hull_meV_per_atom": 0, "magnetic_order": "none"}, "notes_on_the_results": {"notes": ["At Pd, a coarser mesh of k-points changes the gradient by 10%.", "By Löwdin's projections, Pd's d orbitals hold 9.35 electrons, and dxy + dx²−y² − (dxz + dyz)/2 − dz² is +0.01, with z along the axis of Vzz. These counts move charge from anions to cations, so they compare only between sites with like neighbours, and to about 0.03 electron. A positive imbalance makes Vzz more positive, but uneven p orbitals, which aren't counted, often outweigh it.", "Where the asymmetry is near 1, Vzz's sign and axis say little."]}, "run_times": {"this_property": ["Our DFT code, r²SCAN single point with electric field gradients, 2 runs (8 atoms): 12 s (12×12×12 k-mesh) and 18 s (15×15×15 k-mesh) on 4 vCPUs (AMD EPYC).", "Our DFT code, r²SCAN single point (8 atoms, 9×9×9 k-mesh): 11 s on 4 vCPUs (AMD EPYC).", "Together these used 2.7 vCPU-minutes."]}}